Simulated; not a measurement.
{"material": "amorphous Al₃₈Nb₃₀Mg₁₈Hf₁₄ oxide", "family": "amorphous high-κ oxides", "design": {"base": "Al", "second": "Mg", "second_percent": 18, "third": "Nb", "third_percent": 30, "fourth": "Hf", "fourth_percent": 14, "nitrogen": 0}, "nominal_atomic_percent": {"Al": 13.67, "Hf": 5.04, "Mg": 6.47, "Nb": 10.79, "O": 64.03}, "method": "The learned potential PET-MAD-S 1.6 cooled 6 melts of about 98 atoms (starting temperature 3500 to 4000 K) at 77 to 88 K/ps, with its pressure corrected to DFT's, to 45% of their starting temperature, and then to 300 K in a few ps. r²SCAN+rVV10 then relaxed each glass's atoms and volume at 0 K. Springs kept the hot anions from pairing. So fast a quench leaves more disorder than a real glass has, and the composition may really crystallise or unmix. VASP then calculated the cells in r²SCAN+rVV10 at one k-point, without spin. A learned potential proposes how the ions follow a strain or a field, and directions in which it slides are pinned. That can leave one cell's modulus a fifth too high. The moduli are Voigt's averages, an upper bound. Neighbours are counted within 1.32 times the cation's usual distance to its three nearest anions, and their means are over the cations. The mean bond length averages each kind of bond's median. The formation energy is from the elements' crystals and molecules, with no correction. The electrons' responses are plain r²SCAN's. The spectrum is of independent electrons on a finer mesh, with the empty bands raised by HSE06's shift. Tauc's line is fitted where α is 30,000 to 200,000 per cm, and no gap is given where it ends well below the cells' lowest transitions. The index is at 633 nm, from ε∞ in a finite field, with that spectrum's dispersion.", "check_against_measurements": {"summary": "Against measurements on dense films and bulk glasses of oxides and oxynitrides, this method's mean error, and its root-mean-square error in a change, were: density 1% low and 5% (45 cases); Young's modulus 18% low and 21% (29 cases); index 1% high and 3% (34 cases); dielectric constant κ 3% low and 37% (76 cases); Tauc gap 13% low and 23% (31 cases, and 1 with no value). Over amorphous materials of all sorts, they were 1% high and 2% for 50 bond lengths, and 1% high and 13% for 53 coordination numbers. No formation energy or thermal conductivity was compared.", "properties": {"density": {"bar": "met", "least_change_taken_as_resolved": "12%"}, "Young's modulus": {"bar": "missed, with an error in a change of 21% (23% among films), against a bar of 11% and 64% for predicting no change", "least_change_taken_as_resolved": "26%"}, "refractive index": {"bar": "missed, with an error in a change of 4.1% among films, against a bar of 3.5% and 19% for predicting no change", "least_change_taken_as_resolved": "7%"}, "dielectric constant κ": {"bar": "missed, with an error in a change of 37% (45% among films), against a bar of 15% and 90% for predicting no change", "least_change_taken_as_resolved": "57%"}, "Tauc gap": {"bar": "missed, with an error in a change of 23%, against a bar of 9% and 39% for predicting no change", "least_change_taken_as_resolved": "26%"}, "mean bond length": {"bar": "missed, with an error in a change of 2.7% among films, against a bar of 2% and 22% for predicting no change", "least_change_taken_as_resolved": "4%"}, "mean coordination number": {"bar": "missed, with an error in a change of 13% (15% among films), against a bar of 10% and 69% for predicting no change", "least_change_taken_as_resolved": "17%"}}}, "density_g_per_cm3": {"mean": 4.687, "standard_error": 0.064, "cells": 6}, "youngs_modulus_gpa": {"mean": 115.215, "standard_error": 6.871, "cells": 6}, "refractive_index": {"mean": 1.924, "standard_error": 0.017, "cells": 4}, "static_dielectric_constant": {"mean": 13.04, "standard_error": 0.921, "cells": 4}, "tauc_gap_ev": {"mean": 4.449, "standard_error": 0.056, "cells": 4}, "mean_coordination": {"mean": 5.184, "standard_error": 0.051, "cells": 6}, "mean_bond_length_angstrom": {"mean": 1.942, "standard_error": 0.005, "cells": 6}, "formation_energy_ev_per_atom": {"mean": -3.123, "standard_error": 0.007, "cells": 6}, "neighbours": {"Al": {"O": {"number": 4.625, "median_distance_angstrom": 1.801}}, "Hf": {"O": {"number": 6.233, "median_distance_angstrom": 2.096}}, "Mg": {"O": {"number": 4.895, "median_distance_angstrom": 2.038}}, "Nb": {"O": {"number": 5.562, "median_distance_angstrom": 1.956}}, "O": {"Al": {"number": 0.979, "median_distance_angstrom": 1.801}, "Hf": {"number": 0.495, "median_distance_angstrom": 2.096}, "Mg": {"number": 0.492, "median_distance_angstrom": 2.038}, "Nb": {"number": 0.942, "median_distance_angstrom": 1.956}}}, "spectrum": {"note": "Near and below the gap it includes the defect states that so fast a quench leaves.", "photon_energy_ev": [3.4, 3.9, 4.4, 4.9, 5.4, 5.9, 6.4, 6.9, 7.4], "epsilon_2": [0.0, 0.0, 0.018, 0.287, 0.897, 1.993, 2.871, 3.341, 3.376]}, "notes_on_the_results": {"remarks": ["HSE06's highest filled and lowest empty levels at Γ, which may be a defect's, lie 4.44, 4.46, 4.53, 4.17 eV apart in the cells. It puts the six levels on each side of the gap 1.14 eV further apart, on average, than r²SCAN does.", "Tauc's line is fitted to the cells' mean r²SCAN spectrum of independent electrons, raised by that much, where α is 30,000 to 200,000 cm⁻¹. α first reaches 10,000 cm⁻¹ at 4.65 eV and 100,000 cm⁻¹ at 5.40 eV.", "The cells' own indices are 1.930, 1.909, 1.887, 1.967, and those cells' mean density is 4.664 g/cm³."]}, "run_times": ["melt and quench on the learned potential PET-MAD-S 1.6 (with VASP's single points, to correct its pressure), 6 runs (98 to 99 atoms): 4,863 to 6,925 s each on 4 vCPUs (AMD EPYC).", "r²SCAN+rVV10 relaxation in VASP, 6 runs (98 to 99 atoms): 264 to 543 s each on 16 vCPUs (AMD EPYC).", "r²SCAN response to a field in VASP, 4 runs (98 to 99 atoms): 1,371 to 1,803 s each on 16 vCPUs (AMD EPYC).", "r²SCAN+rVV10 force constants in VASP, 4 runs (98 to 99 atoms): 655 to 728 s each on 16 vCPUs (AMD EPYC).", "r²SCAN+rVV10 elastic constants in VASP, 6 runs (98 to 99 atoms): 654 to 1,881 s each on 16 vCPUs (AMD EPYC, Intel Xeon).", "HSE06 levels in VASP, 4 runs (98 to 99 atoms): 148 to 216 s each on 16 vCPUs (AMD EPYC, Intel Xeon).", "r²SCAN optical spectrum in VASP, 4 runs (98 to 99 atoms): 413 to 898 s each on 16 vCPUs (AMD EPYC, Intel Xeon)."]}